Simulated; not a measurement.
{"formula": "MnPd3Au2", "space_group": "Cmmm", "property": "relaxed structure and formation energy", "method": {"name": "r²SCAN", "program": "dft", "known_error": "On magnetic metals in our tests, it missed measured formation enthalpies by 0.08 eV per atom and volumes by 2% on average. Its competing phases and elements may have used any of our builds. Put on one zero, their energies agreed within 0.13 meV per atom in nine of ten, but about one magnetic run in fifty ended in another state."}, "notes": ["A learned potential took the relaxation's first steps, and DFT finished it. No distortion of lower symmetry was looked for, except any that an order of spins or orbitals brings, so the crystal may be unstable against one.", "The values with spin–orbit coupling rest on a further run, with no atom moved and the spins started along c. All the others leave it out.", "The hull is built from a list of measured and predicted phases of these elements, in the same method. Most of those were relaxed by a learned potential and then loosely by DFT, which in a few left the potential's cell as it was.", "In our tests the cohesive energies of 22 transition metals missed by 0.4 eV per atom on average, and a compound carries its elements' errors in proportion.", "The states at the Fermi level are averaged over about 0.1 eV.", "A label such as Pd1 counts that element's sites, in the structure's order.", "The formation energy is relative to antiferromagnetic δ-Mn (lower in r²SCAN than its usual form), fcc Pd (ferromagnetic in r²SCAN, unlike the real metal; the moments lower that metal by about 10 meV per Pd atom) and fcc Au.", "r²SCAN can give a metal moments that are too large, or that the real one lacks, and can choose the wrong order."], "values": {"formation_energy_eV_per_atom": -0.298, "energy_above_hull_meV_per_atom": 18, "cohesive_energy_eV_per_atom": 4.03, "band_gap_eV": 0.0, "states_at_fermi_level_per_eV_per_atom": 0.26, "unenhanced_sommerfeld_coefficient_mJ_per_K2_per_mol_of_atoms": 0.6, "density_g_per_cm3": 13.51, "volume_Å3_per_atom": 15.74, "magnetic_order": "antiferromagnetic", "kind_of_order_is_decided_in_this_method": true, "net_moment_μB_per_formula_unit": 0.0, "formation_energy_with_spin_orbit_eV_per_atom": -0.301, "band_gap_with_spin_orbit_eV": 0.0, "states_at_fermi_level_with_spin_orbit_per_eV_per_atom": 0.26, "dimensions_of_bonding": 3, "is_polar": false, "nearest_neighbours_Å": {"Mn–Pd": 2.7, "Pd–Au": 2.73}, "neighbours": {"Mn": "8 Pd (6 at 2.70 and 2 at 2.72 Å), 2 Au at 2.86 Å and 2 Mn at 2.96 Å [cuboctahedron]", "Pd1": "2 Mn at 2.72 Å, 6 Au (2 at 2.76, 2 at 2.80 and 2 at 2.81 Å) and 4 Pd at 2.92 Å [cuboctahedron]", "Pd2": "3 Mn at 2.70 Å, 5 Au at 2.73 to 2.89 Å and 4 Pd (2 at 2.83 and 2 at 2.92 Å) [cuboctahedron]", "Au1": "8 Pd (4 at 2.73 and 4 at 2.76 Å) and 4 Mn at 2.86 Å [cuboctahedron]", "Au2": "8 Pd (4 at 2.80 and 4 at 2.89 Å) and 4 Au at 2.90 Å [cuboctahedron]", "Au3": "8 Pd (2 at 2.81, 2 at 2.82 and 4 at 2.86 Å) and 4 Au (2 at 2.87 and 2 at 2.90 Å) [cuboctahedron]"}, "lowest_mixture_of_other_formulas": [{"formula": "MnPd2Au", "space_group": "P4/mmm", "share_of_atoms": 0.667, "formation_energy_eV_per_atom": -0.409, "structure_is_from": "Alexandria"}, {"formula": "PdAu", "space_group": "I4_1/amd", "share_of_atoms": 0.333, "formation_energy_eV_per_atom": -0.111, "structure_is_from": "our own calculations"}], "energy_above_that_mixture_meV_per_atom": 12}, "structure": {"cell": {"a": 4.094, "b": 12.265, "c": 7.521}, "sites": [["Mn", "4i", 0, 0.1631, 0], ["Pd", "4k", 0, 0, 0.2455], ["Pd", "8n", 0, 0.3298, 0.2346], ["Au", "2b", 0.5, 0, 0], ["Au", "2c", 0.5, 0, 0.5], ["Au", "4j", 0, 0.168, 0.5]], "relaxed_in": "r²SCAN", "before_relaxation": {"source": "a calculated one from the Alexandria database", "space_group": "Cmmm", "cell": {"a": 4.112, "b": 12.287, "c": 7.659}, "sites": [["Mn", "4i", 0, 0.1605, 0], ["Pd", "4k", 0, 0, 0.2455], ["Pd", "8n", 0, 0.329, 0.232], ["Au", "2b", 0.5, 0, 0], ["Au", "2c", 0.5, 0, 0.5], ["Au", "4j", 0, 0.1682, 0.5]]}}, "notes_on_the_results": {"notes": ["The crystal lies 18 meV per atom above another structure of this formula, one built by analogy with a form of TiPd₃Au₂, in space group Cmmm too but with its atoms arranged differently. That structure has a formation energy of −0.315 eV per atom and 15.8 Å³ per atom, and is listed with 6 atoms in its primitive cell. On its own mesh of k-points, that structure's gap is zero in r²SCAN.", "Its electrons could fill whole bands, but these overlap the next by at least 0.71 eV."]}, "run_times": {"relaxation_and_ground_state": ["The learned potential PET-OMat, first guess at the structure, which DFT may not use (12 atoms): 8 s on 4 vCPUs (Intel Xeon).", "r²SCAN single point, 4 runs (12 atoms, spin-polarised): from 35 s (48 k-points) to 98 s (162 k-points, light settings) on 4 vCPUs (Intel Xeon), summing to 4.5 min.", "r²SCAN single point, 12 runs (spin-polarised): from 16 s (12 atoms, 480 k-points) to 99 s (24 atoms, 288 k-points) on 16 vCPUs, summing to 8.3 min.", "r²SCAN relaxation, 3 runs (spin-polarised): from 24 s (12 atoms, 216 k-points, 4 steps) to 80 s (24 atoms, 288 k-points, 4 steps) on 16 vCPUs (Intel Xeon), summing to 3.0 min.", "r²SCAN single point with band energies, 3 runs (24 atoms, 288 k-points, spin-polarised): from 56 s (bands at 119 k-points) to 2.5 min (bands at 39 k-points) on 16 vCPUs, summing to 4.6 min.", "r²SCAN single point with density of states (24 atoms, 48 k-points, 384-point k-mesh for the density of states, spin-polarised): 60 s on 16 vCPUs (Intel Xeon).", "r²SCAN+SOC single point with density of states (24 atoms, 48 k-points, 384-point k-mesh for the density of states): 3.7 min on 16 vCPUs (Intel Xeon).", "Together these used 5.8 vCPU-hours."]}}